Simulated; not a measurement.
{"film": "amorphous In–Zn oxide (In:Zn = 5:1)", "defect": "two H in an oxygen vacancy", "method": "Plane-wave PAW DFT in VASP 6.6.1, with the potentials In_d, Ga_d_GW, Zn, O and H, at 450 eV, in a periodic amorphous cell of about 72 metal atoms, made self-consistent at the one k-point (¼, ¼, ¼). Each run begins with a rough one in PBEsol, which in a charged cell gives a BRMIX warning, as it starts from neutral atoms. Every run is a single point at a structure that r²SCAN relaxed in our DFT code, in a cell that a learned potential had quenched. A defect's structure is a minimum from a search about one site. It needn't be the lowest there, nor its charge the stable one. The cell has one defect for about 100 O, and a uniform background cancels any charge. Its O are matched to the perfect film's by the least movement, which also names any vacant site, and a distance from the defect is from the nearest of that site and its H. r²SCAN and LAK are meta-GGAs, and HSE06 is a screened hybrid. A shift is a core electron's binding energy, as XPS sees it, less its element's mean in the perfect cell. An initial-state shift has no hole, and is that of the depth of r²SCAN's 1s level, for the metals too. A shift with the hole comes from the cost in total energy of taking an electron from one atom's O 1s, In 3d, Ga 2p or Zn 2p shell and out of the cell, while the valence electrons relax, without spin, and the atoms and the other core electrons are held. That cost less the 1s level's depth is set against its mean over eight O, or two atoms of that metal, drawn at random from the perfect cell, and the difference is added to the initial-state shift. A defect's cell is aligned with the perfect one on the levels of the half of the atoms that lie furthest from the defect. The atoms described are any hydroxyl's O, the nearest metal to any H on metal and, where electrons are trapped, the nearby metal or pair of metals whose spheres gain most s electrons in r²SCAN. Beside an H, those must also match the metals that hold the electrons in our DFT code. If that leaves no O or no metal, the most changed one is added, which is that within 4 Å whose 1s level the defect moves most, up or down. In, Ga and Zn count as bonded to O within 2.65, 2.35 and 2.5 Å, and to H within 2.45, 2.2 and 2.25, and H to O within 1.3.", "film's_making": "The film is modelled by 7 cubic, periodic and stoichiometric cells of 174 atoms, with no surface and no hydrogen of their own. A learned potential cooled each from a melt, at 30 K/ps from 1,900 to 700 K, at no pressure. Most compositions were cooled more slowly, but those like this one then tend to crystallise. 1 more of this film's cells was dropped for beginning to crystallise. r²SCAN relaxed the cells to zero pressure, though a cube keeps a shear stress of about 1 GPa, and aged them: it put a vacancy (neutral, and +2) or a proton at each O, or a hydride beside each metal atom, relaxed, undid that and relaxed again, and kept any form that was over 0.04 eV lower with no O–O or metal–metal bond. A wider search can still find lower ones. A sputtered or ALD film isn't made so, and its structure may differ.", "known_errors": "An initial-state shift can have the wrong sign beside a defect: in our first 450 or so defects, r²SCAN's hole added 0.4 to 1.0 eV at a hydroxyl, and took 0.3 to 1.0 eV from a metal with trapped electrons, 0.2 ± 0.1 from a hydride's metal and 0.1 ± 0.2 from an O beside a vacancy. Beside a charged defect that was alone, with no free carriers, the shifts would be roughly 0.2 eV higher for each positive charge and lower for each negative one, which can be 100% of them, and that isn't added. The few drawn atoms leave the zero of the shifts with a hole unsure by about 0.04 eV, or 8% of a shift of 0.5 eV. In five defects' cells, a cutoff of 600 eV or four k-points moved r²SCAN's shifts by at most 0.01 eV, or 2% of their mean size. Between gases, such shifts were within about 5% of those of PySCF with all electrons, though each metal had only two or three gases. No larger cell was tried, and no second code has repeated a film.", "lab_check": "Against hydroxyls' measured O 1s shifts in eight crystalline hydroxides and oxyhydroxides, r²SCAN's were 14% (0.16 eV) off on average, mostly too small, which passes our bar of 25%. LAK's and HSE06's were 12% off. In amorphous InGaZnO₄, ZnGa₂O₄ and ZnAl₂O₄, seven separations of O 1s from a metal's line, less the same in that metal's own oxide, were 92% (0.23 eV) off in r²SCAN, which misses that bar, though the sources themselves scatter by 0.1 to 0.3 eV. The shifts of metal–metal bonds in GaSe and InSe had the right sign and were 33% too small, but are too few for a test. No shift at a vacancy or a hydride was checked.", "series": "XPS shifts: pairs of H in oxygen vacancies in amorphous In–Zn oxide (In:Zn = 5:1)", "cell": {"name": "cell 1, site 151", "atoms_with_no_defect": "In60 Zn12 O102", "side_Å": 13.3, "film's_density_g/cm³": 6.63}, "charge": "0", "hydrogen_is": "two H on metals", "metals_about_the_vacant_site_in_the_perfect_film": "In4Zn", "atoms_within_4_Å_of_the_defect_or_described_below,_by_their_numbers_in_this_cell,_xyz_in_Å": "the vacant site: 0.89 0.37 -0.56; H 173: 0.00 0.00 0.00; H 174: 1.96 0.06 -1.15; Zn 68: 1.03 -1.36 -0.70; In 59: 1.69 0.97 -2.73; In 49: -1.74 -0.05 -0.67; O 91: -1.86 -1.53 0.99; O 82: -0.66 0.36 -2.66; In 57: 2.33 0.38 1.63; O 109: 2.05 2.35 0.73; O 86: 1.70 -1.64 1.26; In 28: 0.17 2.97 -0.10; O 169: 1.82 -1.08 -3.65; O 116: 4.11 0.58 0.49; O 167: 0.48 0.24 2.74; O 88: 3.72 1.89 -2.45; Zn 69: 3.70 2.22 -0.46; O 123: -1.75 2.16 -0.78; O 130: -0.62 -2.43 -1.50; O 125: 0.75 2.88 -2.12; In 47: -0.23 -1.75 2.40; O 118: 2.22 -2.94 -1.07; O 98: 4.53 -1.17 -2.41; In 13: 5.21 -0.78 -0.57; O 149: -0.81 2.94 1.77; In 5: 3.14 -2.65 -3.11; Zn 71: -0.13 -0.98 -3.97; O 129: -3.49 0.67 1.09; O 161: 1.57 1.63 -4.64; In 12: -1.38 2.40 -2.98; O 121: -3.42 -0.88 -1.66; In 53: -1.56 -3.58 0.09; In 43: 5.13 0.51 -3.41", "atoms": [{"line": "O 1s of atom 129", "is": "the most changed O within 4 Å", "neighbours_(and_how_many_O_each_metal_has)": "Zn at 1.98 Å (4 O), In at 2.09 Å (6 O), In at 2.14 Å (4 O), In at 2.58 Å (5 O)", "from_the_defect_Å": 3.72, "in_the_perfect_film": "Zn at 1.92 Å (4 O), In at 2.04 Å (6 O), In at 2.07 Å (4 O)", "moved_from_there_Å": 0.27, "initial-state_shift_in_r²SCAN_eV": 0.02, "of_which_the_change_from_the_perfect_film_eV": 0.43, "shift_with_the_hole_eV": {"r²SCAN": 0.02, "LAK": 0.02, "HSE06": 0.01}}, {"line": "Zn 2p of atom 68", "is": "the nearest metal to an H on metal", "neighbours": "O at 2.01, 2.09 and 2.13 Å; H at 1.76 and 1.85 Å; nearest metal Zn at 2.88 Å", "from_the_defect_Å": 1.74, "in_the_perfect_film": "O at 1.98, 2.04, 2.05, 2.17 and 2.24 Å; nearest metal In at 2.99 Å", "moved_from_there_Å": 0.36, "initial-state_shift_in_r²SCAN_eV": 0.78, "of_which_the_change_from_the_perfect_film_eV": 0.84, "shift_with_the_hole_eV": {"r²SCAN": 0.35, "LAK": 0.34, "HSE06": 0.31}}], "other_atoms_within_4_Å": {"columns": "the atom (and its neighbours), its distance from the defect in Å, its initial-state shift in r²SCAN, and the change in that from the perfect film, in eV", "rows": ["In 59 (5 O and 1 H, was 6 O) 1.84 -0.06 0.05", "In 49 (5 O and 1 H, was 6 O) 1.87 0.39 0.29", "O 91 (In3Zn) 2.60 -0.02 0.09", "O 82 (In3Zn) 2.61 -0.25 0.09", "In 57 (5 O, was 6 O) 2.62 0.16 0.33", "O 109 (In3Zn) 2.63 0.65 0.29", "O 86 (In3Zn) 2.68 0.18 0.28", "In 28 (5 O, was 6 O) 2.74 0.39 0.11", "O 169 (In3Zn, was In2Zn2) 2.75 -0.38 -0.26", "O 116 (In2Zn) 2.75 0.03 0.11", "O 167 (In3Zn) 2.79 -0.01 0.13", "O 88 (In3Zn) 2.85 0.28 -0.07", "Zn 69 (4 O) 2.86 0.24 0.06", "O 123 (In4) 2.89 0.32 -0.01", "O 130 (In2Zn2, was In3Zn) 2.93 0.06 0.12", "O 125 (In4) 2.96 0.36 0.03", "In 47 (5 O) 2.97 -0.02 0.19", "O 118 (In2Zn2) 3.01 -0.12 -0.05", "O 98 (In3) 3.11 -0.07 0.00", "In 13 (4 O) 3.40 0.25 0.09", "O 149 (In3Zn) 3.53 0.44 0.11", "In 5 (6 O) 3.54 -0.50 -0.10", "Zn 71 (4 O) 3.66 -0.04 0.12", "O 161 (In2Zn, was In3Zn) 3.85 -1.01 -0.14", "In 12 (6 O) 3.89 0.14 0.01", "O 121 (In3Zn) 3.90 0.41 0.28", "In 53 (6 O) 3.91 -0.32 -0.16", "In 43 (6 O) 3.91 -0.17 -0.04"]}, "initial-state_shifts_in_r²SCAN_of_the_cell's_101_O": {"mean_change_from_the_perfect_film_of_the_17_within_4_Å_eV": 0.08, "greatest_eV": {"here": 0.8, "at_the_same_sites_in_the_perfect_film": 0.69}, "number_over_+0.8_eV": {"here": 1, "at_the_same_sites_in_the_perfect_film": 0}}, "mean_seconds_for_one_hole_on_16_vCPUs,_with_the_last_two_starting_from_r²SCAN's_orbitals": {"the start in PBEsol": 256, "r²SCAN": 388, "LAK": 700, "HSE06": 2737}, "run_times": ["r²SCAN ground state, with core levels and field gradients, in VASP, 2 runs (174 to 175 atoms): 740 to 796 s each on 16 vCPUs (AMD EPYC).", "single points with a core hole in r²SCAN, then LAK, then HSE06, in VASP, 2 runs (175 atoms): 3,545 to 4,620 s each on 16 vCPUs (AMD EPYC).", "LAK ground state, with core levels and field gradients, in VASP (175 atoms): 669 s on 16 vCPUs (AMD EPYC).", "HSE06 ground state, with core levels and field gradients, in VASP (175 atoms): 3,389 s on 16 vCPUs (AMD EPYC)."]}